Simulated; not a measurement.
{"material": "amorphous SiO₂/largely crystalline HfO₂ with an oxide layer of 75% Rb and 25% Ta", "family": "dipole layers between amorphous silica and largely crystalline hafnia", "design": {"dopant": "Ta", "codopant": "Rb", "share": 75}, "added_cations_1e14_per_cm2": {"Rb": 5.44, "Ta": 1.81}, "method": "Learned potentials made this structure. NEP89 quenched the two films, and PET-MAD relaxed them, and then, with every mass set to 25 u, melted the middle of the stack at 5000 K, held it at 3200 K for 4.5 ps, cooled it to 1400 K in 9 ps and then to 100 K, and relaxed it. r²SCAN at 500 eV (PAW, Γ point, dipole correction) then relaxed it for up to 12 steps, towards 0.12 eV/Å. Atoms tagged 0 stayed where the potentials put them, and those tagged 2 moved as one body. The undoped stacks' and crystalline oxides' values were calculated beforehand in the DFT code, with the same PAW files. A threshold shift is the vacuum step of a blank, which is the same stack with a layer of HfO₂, less this stack's.", "check_against_measurements": "This method missed its check: for six elements, differences between mean shifts were 0.32 V off, where 0.25 was allowed and predicting no change gives 0.44. That supports a large change's direction, and not its size. The other quantities are unchecked. No measured shift was compared for Rb.", "limits": "There is no silicon channel, gate metal or fixed charge, and the layer was put at the interface by hand. The potentials have no explicit long-range electrostatics. PET-MAD's energies favour large dipoles more than r²SCAN's do, so it probably exaggerates differences between layers. The slab's free faces can set its gap. The melt's height is fixed by an assumed volume for each oxide, which the added thickness mostly repeats.", "note": "This is one small glass. Its step scatters from glass to glass by 0.6 to 1.2 V, depending on the layer, so only the mean of many is a prediction. A state's shares are as the DFT code divides it among the atoms, and another division would give other shares.", "zero_of_the_shifts": "The blank only adds HfO₂ to HfO₂, which should shift nothing, yet its vacuum step lies 0.26 ± 0.05 V from that of the stack with no layer, for an unknown cause. So the zero of these shifts is unsure by about that much, and those from the blank were mostly more negative than the measured ones.", "threshold_shift_of_all_cells_V": {"mean": -1.514, "standard_error": 0.102, "cells": 122, "mean_from_the_stack_with_no_layer": -1.242}, "r2SCAN": {"vacuum_step_hafnia_less_silica_eV": 0.135, "slab_gap_eV": 3.55, "highest_filled_state_shares": {"Si": 0.01, "O": 0.96, "Hf": 0.02, "Rb": 0.01, "Ta": 0.0}, "lowest_empty_state_shares": {"Si": 0.2, "O": 0.69, "Hf": 0.01, "Rb": 0.08, "Ta": 0.01}, "threshold_shift_V": -2.44, "largest_force_left_eV_per_angstrom": 0.09, "dopants": {"Rb": {"effective_coordination_number": 5.39, "oxygen_bond_angstrom": 2.961, "share_of_its_oxygens_on_Si": 0.64, "share_of_its_oxygens_on_Hf": 0.46}, "Ta": {"effective_coordination_number": 4.46, "oxygen_bond_angstrom": 1.91, "share_of_its_oxygens_on_Si": 0.4, "share_of_its_oxygens_on_Hf": 0.5}}, "Si_O_Si_bridges": 41, "oxygens_on_one_Si": 14, "O_O_bonds": 0}, "structure_from_the_learned_potentials": {"cell_angstrom": [10.5, 10.5, 30.0], "elements": "Si O Si Si Si O O Si O O Si O O O O O Si O Si O O O O Si O Si Si O O O O Si O O O Si Si Si O O O Si Si Si Si O Si O O O O O O Si O O Si O O O O O O O O O Si O O Si O O Hf Hf O O O O Hf O Hf O O O O O O O Hf O O O O Hf Hf O O O Hf Hf O O Hf Hf O O O Hf O O O O O O O Hf Hf O Hf O O O O O O O O Hf O Hf O Hf Hf O O Hf O Hf O Hf O Hf Hf O Rb Rb O Ta O Rb O O O Ta Rb O O Rb Rb O", "tags": "0001010000011000011101010110001101000011101101101010110000110100111010112122212111221112112122221221222122112211222122111122111212112112212211111111111111111111", "positions_angstrom": [[4.517, 4.554, 6.414], [3.075, 4.313, 7.108], [4.161, 9.939, 6.432], [10.014, 8.361, 12.704], [8.043, 7.101, 6.497], [4.456, 0.577, 10.414], [4.951, 3.144, 5.758], [3.866, 0.668, 8.912], [1.1, 3.578, 8.775], [8.564, 9.489, 8.863], [5.426, 1.963, 6.775], [9.675, 0.393, 10.839], [9.44, 4.617, 13.011], [9.339, 2.092, 8.503], [1.422, 2.11, 6.667], [8.844, 5.83, 5.901], [1.598, 0.598, 7.248], [1.218, 5.248, 14.661], [3.364, 0.781, 11.638], [9.047, 8.433, 11.351], [9.036, 8.365, 6.559], [2.98, 7.429, 10.488], [6.899, 2.22, 7.341], [0.272, 9.321, 19.787], [2.257, 0.732, 8.726], [4.263, 6.414, 10.994], [9.617, 9.415, 10.165], [7.51, 6.721, 7.995], [4.508, 1.939, 8.129], [8.569, 0.456, 6.606], [1.348, 4.291, 11.98], [1.856, 8.494, 10.992], [5.689, 4.797, 7.521], [3.538, 3.442, 13.424], [2.621, 10.382, 6.212], [6.006, 6.187, 8.294], [9.541, 4.578, 6.616], [8.461, 1.982, 7.122], [4.851, 7.014, 12.315], [5.487, 6.182, 9.839], [0.653, 8.855, 9.904], [9.264, 9.726, 7.396], [4.502, 2.229, 14.005], [2.852, 3.745, 11.975], [1.624, 3.633, 7.222], [0.319, 3.894, 17.487], [9.631, 0.807, 12.436], [5.227, 0.574, 5.96], [8.136, 1.221, 12.846], [0.638, 4.596, 6.357], [10.087, 6.704, 16.33], [5.017, 7.252, 7.573], [2.457, 9.941, 11.53], [5.439, 6.52, 17.549], [9.304, 4.631, 8.25], [4.519, 5.859, 5.424], [5.155, 7.275, 5.946], [0.322, 10.137, 7.44], [9.228, 1.641, 15.478], [2.762, 2.245, 11.279], [6.736, 7.377, 5.562], [9.303, 9.817, 19.225], [4.384, 8.617, 5.525], [4.37, 9.854, 8.071], [1.033, 7.912, 12.286], [9.65, 3.545, 10.677], [10.372, 3.662, 12.164], [8.979, 3.137, 6.1], [4.936, 6.279, 16.085], [10.008, 3.449, 9.135], [6.036, 2.69, 13.635], [0.079, 2.102, 12.652], [3.615, 2.881, 23.056], [9.124, 3.062, 17.0], [8.858, 1.47, 22.571], [3.617, 1.509, 24.531], [1.868, 3.999, 22.754], [4.322, 7.221, 18.592], [0.116, 2.885, 23.052], [3.689, 2.57, 21.0], [5.377, 0.961, 20.47], [6.832, 5.148, 20.594], [5.364, 1.471, 22.57], [3.613, 6.769, 24.502], [1.624, 6.355, 18.483], [10.458, 5.468, 20.333], [5.516, 1.983, 18.711], [1.87, 9.256, 22.742], [5.009, 6.312, 20.394], [6.959, 2.564, 16.394], [7.116, 4.33, 24.575], [4.071, 9.973, 17.189], [3.612, 4.327, 24.576], [0.119, 8.139, 23.022], [5.364, 5.477, 24.14], [8.864, 3.996, 22.76], [8.81, 4.425, 15.531], [3.621, 9.565, 24.56], [8.868, 0.215, 24.148], [6.853, 3.635, 19.153], [5.363, 3.997, 22.764], [0.118, 4.329, 24.569], [7.118, 8.136, 23.027], [1.932, 1.733, 20.605], [0.115, 6.769, 24.494], [5.361, 6.724, 22.548], [3.262, 0.338, 19.986], [8.545, 6.208, 20.543], [5.373, 9.254, 22.745], [1.868, 6.729, 22.544], [0.317, 8.09, 20.866], [1.438, 9.135, 18.705], [7.113, 1.511, 24.532], [0.12, 9.567, 24.56], [0.118, 1.51, 24.522], [7.353, 8.959, 19.102], [3.62, 8.137, 23.024], [7.113, 6.769, 24.503], [5.562, 0.785, 16.968], [0.471, 0.231, 20.602], [7.061, 2.577, 20.894], [5.511, 5.105, 18.476], [8.86, 6.726, 22.545], [7.122, 9.566, 24.566], [6.698, 7.474, 17.843], [3.434, 5.235, 20.575], [7.131, 7.756, 20.874], [1.867, 5.477, 24.133], [0.117, 2.642, 20.932], [7.113, 2.883, 23.057], [7.088, 10.247, 17.598], [3.512, 9.126, 18.884], [8.865, 5.477, 24.135], [5.375, 9.596, 19.595], [7.293, 0.095, 20.606], [5.371, 0.215, 24.149], [1.871, 1.473, 22.569], [8.962, 1.191, 20.416], [8.868, 9.254, 22.743], [1.871, 0.215, 24.146], [9.002, 7.272, 18.963], [1.809, 6.391, 20.434], [10.275, 5.787, 18.094], [3.484, 7.859, 20.848], [3.038, 4.202, 16.786], [3.052, 7.751, 14.874], [8.41, 4.654, 18.384], [10.002, 5.669, 14.719], [4.332, 1.879, 15.538], [9.404, 9.352, 16.255], [6.587, 0.224, 15.053], [4.141, 0.882, 13.046], [8.516, 2.133, 18.729], [7.481, 1.758, 14.73], [6.325, 9.3, 12.42], [9.405, 7.368, 13.776], [10.085, 9.928, 13.232], [6.615, 2.955, 10.753], [6.435, 5.508, 14.074], [3.735, 4.83, 11.144]]}, "structure_after_r2SCAN": {"cell_angstrom": [10.5, 10.5, 30.0], "elements": "Si O Si Si Si O O Si O O Si O O O O O Si O Si O O O O Si O Si Si O O O O Si O O O Si Si Si O O O Si Si Si Si O Si O O O O O O Si O O Si O O O O O O O O O Si O O Si O O Hf Hf O O O O Hf O Hf O O O O O O O Hf O O O O Hf Hf O O O Hf Hf O O Hf Hf O O O Hf O O O O O O O Hf Hf O Hf O O O O O O O O Hf O Hf O Hf Hf O O Hf O Hf O Hf O Hf Hf O Rb Rb O Ta O Rb O O O Ta Rb O O Rb Rb O", "tags": "0001010000011000011101010110001101000011101101101010110000110100111010112122212111221112112122221221222122112211222122111122111212112112212211111111111111111111", "positions_angstrom": [[4.517, 4.554, 6.414], [3.075, 4.313, 7.108], [4.161, 9.939, 6.432], [9.899, 8.29, 12.74], [8.043, 7.101, 6.497], [4.386, 0.597, 10.433], [4.951, 3.144, 5.758], [3.866, 0.668, 8.912], [1.1, 3.578, 8.775], [8.564, 9.489, 8.863], [5.426, 1.963, 6.775], [9.471, 0.361, 10.939], [9.214, 4.55, 12.947], [9.339, 2.092, 8.503], [1.422, 2.11, 6.667], [8.844, 5.83, 5.901], [1.598, 0.598, 7.248], [0.834, 5.054, 14.836], [3.254, 0.797, 11.623], [8.965, 8.363, 11.363], [9.036, 8.365, 6.559], [2.896, 7.432, 10.504], [6.899, 2.22, 7.341], [-0.309, 9.19, 19.878], [2.257, 0.732, 8.726], [4.175, 6.388, 10.979], [9.525, 9.402, 10.223], [7.51, 6.721, 7.995], [4.508, 1.939, 8.129], [8.569, 0.456, 6.606], [1.205, 4.276, 12.047], [1.769, 8.494, 11.022], [5.689, 4.797, 7.521], [3.382, 3.462, 13.415], [2.621, 10.382, 6.212], [6.006, 6.187, 8.294], [9.541, 4.578, 6.616], [8.461, 1.982, 7.122], [4.795, 6.936, 12.304], [5.412, 6.154, 9.815], [0.569, 8.881, 9.941], [9.264, 9.726, 7.396], [4.279, 2.224, 14.044], [2.715, 3.745, 11.96], [1.624, 3.633, 7.222], [-0.152, 3.806, 17.65], [9.443, 0.754, 12.548], [5.227, 0.574, 5.96], [7.964, 1.166, 13.016], [0.638, 4.596, 6.357], [9.479, 6.486, 16.367], [5.017, 7.252, 7.573], [2.372, 9.944, 11.522], [4.859, 6.38, 17.633], [9.304, 4.631, 8.25], [4.519, 5.859, 5.424], [5.155, 7.275, 5.946], [0.322, 10.137, 7.44], [8.868, 1.418, 15.752], [2.627, 2.251, 11.253], [6.736, 7.377, 5.562], [8.713, 9.677, 19.33], [4.384, 8.617, 5.525], [4.37, 9.854, 8.071], [0.943, 7.91, 12.315], [9.624, 3.499, 10.665], [10.242, 3.609, 12.195], [8.979, 3.137, 6.1], [4.331, 6.131, 16.176], [10.008, 3.449, 9.135], [5.823, 2.689, 13.763], [-0.092, 2.057, 12.719], [3.003, 2.737, 23.136], [8.686, 2.937, 17.165], [8.246, 1.326, 22.651], [3.005, 1.365, 24.61], [1.256, 3.855, 22.834], [3.759, 7.09, 18.674], [-0.496, 2.741, 23.131], [3.071, 2.436, 21.069], [4.786, 0.842, 20.544], [6.289, 4.997, 20.631], [4.752, 1.327, 22.65], [3.001, 6.625, 24.581], [1.051, 6.331, 18.584], [9.87, 5.344, 20.387], [4.963, 1.837, 18.745], [1.258, 9.112, 22.822], [4.456, 6.176, 20.478], [6.55, 2.462, 16.521], [6.504, 4.186, 24.655], [3.537, 9.882, 17.253], [3.0, 4.183, 24.656], [-0.493, 7.995, 23.102], [4.752, 5.333, 24.22], [8.252, 3.852, 22.839], [8.446, 4.089, 15.424], [3.009, 9.421, 24.64], [8.256, 0.071, 24.228], [6.307, 3.476, 19.186], [4.751, 3.853, 22.844], [-0.494, 4.186, 24.649], [6.506, 7.992, 23.106], [1.33, 1.574, 20.689], [-0.497, 6.625, 24.574], [4.749, 6.58, 22.628], [2.69, 0.187, 20.088], [7.963, 6.091, 20.633], [4.761, 9.11, 22.825], [1.256, 6.585, 22.624], [-0.275, 7.945, 20.937], [0.844, 9.071, 18.769], [6.501, 1.367, 24.612], [-0.492, 9.423, 24.64], [-0.494, 1.366, 24.601], [6.761, 8.822, 19.168], [3.008, 7.993, 23.104], [6.501, 6.626, 24.583], [5.065, 0.654, 17.007], [-0.127, 0.074, 20.732], [6.43, 2.436, 20.952], [4.953, 4.96, 18.534], [8.248, 6.582, 22.625], [6.51, 9.422, 24.646], [6.124, 7.331, 17.891], [2.875, 5.11, 20.652], [6.507, 7.6, 20.933], [1.255, 5.333, 24.213], [-0.477, 2.494, 21.009], [6.501, 2.739, 23.137], [6.555, 10.09, 17.642], [2.942, 9.01, 18.959], [8.253, 5.333, 24.215], [4.794, 9.464, 19.66], [6.69, -0.044, 20.679], [4.759, 0.071, 24.229], [1.259, 1.329, 22.649], [8.379, 1.025, 20.526], [8.256, 9.11, 22.823], [1.259, 0.071, 24.226], [8.421, 7.141, 19.031], [1.248, 6.251, 20.537], [9.728, 5.693, 18.203], [2.875, 7.726, 20.909], [2.549, 4.002, 16.934], [2.426, 7.598, 15.101], [7.846, 4.518, 18.34], [9.623, 5.463, 14.766], [3.969, 1.848, 15.549], [9.018, 9.202, 16.438], [6.196, 0.185, 15.099], [3.983, 0.905, 13.047], [7.994, 2.016, 18.854], [7.192, 1.686, 14.892], [6.155, 9.242, 12.621], [9.316, 7.256, 13.788], [9.919, 9.855, 13.297], [6.662, 3.172, 11.09], [6.038, 5.484, 14.337], [3.58, 4.828, 11.105]]}, "run_times": ["melt and quench of 2 cells with the learned potential PET-MAD, 64 runs (160 atoms): 2,483 to 6,581 s each on 4 vCPUs (AMD EPYC, Intel Xeon).", "r²SCAN relaxation, 122 runs (160 atoms): 119 to 1,539 s each on 16 vCPUs (AMD EPYC, Intel Xeon).", "HSE06 single point, 3 runs (160 atoms): 380 to 467 s each on 16 vCPUs (AMD EPYC)."]}